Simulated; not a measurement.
{"formula": "FePt", "space_group": "I4_1/amd", "property": "band gap", "method": {"name": "HSE06, without phonons or spin–orbit coupling", "program": "dft", "known_error": "In our tests HSE06 closed several narrow gaps, of up to 0.3 eV, and an optical one of 0.75 eV. A zero can also be false where the real crystal has a lower symmetry."}, "notes": ["The remaining notes are on the crystal's structure and ground state.", "r²SCAN puts the magnetic metals Cr, Fe and Co too low in energy beside many of their compounds, so one that has been made can seem unstable, most of all where that element is among its competing phases.", "r²SCAN can give a metal moments that are too large, or that the real one lacks, and can choose the wrong order."], "caution": "The crystal's structure or ground state is in some doubt; see the notes after the results.", "values": {"band_gap_eV": 0.0}, "measured": ["Measured on PtFe (P4/mmm): band gap 0 eV (metallic, no gap)."], "structure": {"origin_choice": 2, "cell": {"a": 3.769, "c": 7.873}, "sites": [["Fe", "4a", 0, 0.75, 0.125], ["Pt", "4b", 0, 0.25, 0.375]], "relaxed_in": "r²SCAN", "starting_structure": "a calculated one from the Alexandria database"}, "ground_state": {"method": "r²SCAN", "program": "dft", "energy_above_hull_meV_per_atom": 63, "band_gap_eV": 0.0, "band_gap_with_spin_orbit_eV": 0.0, "magnetic_order": "ferromagnetic"}, "notes_on_the_results": {"notes": ["Neither spin has a gap at the Fermi level in HSE06.", "The remaining notes are on the crystal's structure and ground state.", "The crystal lies 63 meV per atom above another structure of this formula, a measured one (COD 1540807) in space group P4/mmm."]}, "run_times": {"this_property": ["HSE06 single point with band energies (4 atoms, 245 k-points, bands at 10 k-points, spin-polarised): 17 s on 16 vCPUs (AMD EPYC).", "HSE06 single point (4 atoms, 245 k-points, spin-polarised): 13 s on 16 vCPUs (AMD EPYC).", "Together these used 8.0 vCPU-minutes."]}}